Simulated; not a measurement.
{"formula": "MoNi4", "space_group": "I4/m", "property": "electron–phonon coupling and superconductivity", "method": {"name": "Harmonic phonons and their coupling to the electrons by linear response in r²SCAN, without spin–orbit coupling, and then the isotropic Eliashberg equations, with an assumed μ* of 0.13, the conventional value (arXiv:cond-mat/9604124), which we take at the phonons' root mean square energy", "program": "dft", "known_error": "In our tests on 39 superconductors it gave 0.3 to 5.5 times the measured transition temperature, and typically 1.3 times, on 20 its λ was typically 1.5 times the value inferred from experiment, and a few metals that hardly superconduct, or don't, got transitions of up to 12 K."}, "notes": ["The mesh of phonons stands for a supercell 11 Å wide. The electrons' smearing of 0.4 eV, with which the phonons were calculated, can hide a weak charge-density wave. For the sums over the Fermi surface, the phonons and their coupling were interpolated onto a much denser mesh.", "A transition temperature of zero means that none was found down to 0.1 K."], "caution": "Some of these results are doubtful; see the notes after them.", "values": {"electron_phonon_coupling_lambda": 0.31, "lambda_by_the_element_that_moves": {"Mo": 0.07, "Ni": 0.25}, "three_lowest_branches_share_of_lambda_percent": 27, "most_strongly_coupled_share_of_the_zone_that_gives_half_of_lambda_percent": 44, "superconducting_temperature_K": 0.0, "superconducting_temperature_at_other_mu_star_K": {"0.10": 0.17, "0.16": 0}, "superconducting_temperature_anisotropic_K": 0.0, "sommerfeld_coefficient_with_phonon_enhancement_mJ_per_K2_per_mol_of_formula_units": 18, "states_of_both_spins_at_fermi_level_per_eV_per_atom": 1.19, "plasma_energy_eV": 3.3, "root_mean_square_fermi_speed_1e6_m_per_s": 0.2, "coupling_weighted_logarithmic_mean_phonon_energy_meV": 22, "coupling_weighted_root_mean_square_phonon_energy_meV": 24, "lambda_times_mean_square_phonon_energy_meV2": 180, "phonon_energy_below_which_half_of_lambda_lies_meV": 23, "highest_phonon_energy_meV": 36}, "structure": {"cell": {"a": 5.673, "c": 3.52}, "sites": [["Mo", "2a", 0, 0, 0], ["Ni", "8h", 0.1988, 0.4008, 0]], "relaxed_in": "r²SCAN", "starting_structure": "a measured one from the Crystallography Open Database"}, "measured": ["The measured resistivity is 48 μΩ cm, of which 8 μΩ cm remains at 4 K, at 298 K, on a slowly cooled, ordered sample (Lei et al., 1985).", "A measured resistivity includes scattering by defects, and in a magnet by spins."], "ground_state": {"method": "r²SCAN", "program": "dft", "energy_above_hull_meV_per_atom": 6, "magnetic_order": "none"}, "notes_on_the_results": {"notes": ["The density of states is averaged over much less than 0.1 eV, and a mean over that range differs from it.", "With an eighth of the points on the mesh for the Fermi surface, λ comes out within 1%. The full mesh's density of states is within 3% of the converged one. The phonons' own mesh wasn't refined."]}, "run_times": {"this_property": ["r²SCAN single point, 2 runs (5 atoms): 6 s (160 k-points) and 15 s (1,440 k-points) on 4 vCPUs (AMD EPYC).", "r²SCAN relaxation (5 atoms, 768 k-points, 4 steps): 14 s on 4 vCPUs (AMD EPYC).", "r²SCAN DFPT electron–phonon coupling with its ground state, Boltzmann resistivity and Eliashberg equations (5 atoms, 648 k-points, 24-point q-mesh, 12,288-point fine k- and q-mesh): 14 min on 60 vCPUs (Intel Xeon).", "Together these used 14 vCPU-hours."]}}